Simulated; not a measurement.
{"formula": "BaY2TiN4", "space_group": "Cmcm", "property": "orbital make-up of the electronic states", "method": {"name": "r²SCAN, with Löwdin's projections of the states", "program": "our DFT code", "known_error": "In our tests on 61 crystals, our DFT code and VASP agreed within 0.05 eV on a centre and 1 point on a share nine times in ten, but another choice of orbitals often changes a share by 10 to 60% of itself, and typically moves a centre by 0.1 eV, or by 0.3 for an early metal's d and 0.7 for a metal's p."}, "notes": ["Our DFT code projects the states on free atoms' orbitals, made orthogonal by Löwdin's method, and our own script averages over energy, so counts and shares are approximate.", "A shell's centre is the mean energy of the middle 80% of its filled states, over all its element's atoms, and its marks are the means around their 10% and 90% points. Its count includes its share of the bonds, so a formally empty shell has one too.", "What a shell has below the lowest energy that is counted, as in the 2s bands of N, O and F, is left out, so its count can be short.", "Energies are from the valence-band top, and states are counted down to −12 eV, or −17 for Ba 5p. A shell may have gaps between its marks, so its centre is a mean and needn't be a level. Weight in a distant band can pull a mark far out, and the centre too.", "The shares of the highest filled and the lowest empty state are means over any states that are degenerate with them. Those within 0.3 eV can differ, since a flatter band nearby can outweigh that state.", "The rest of the states lies in shells that aren't named, such as most elements' outer s, or in no orbital, as between the atoms. Most metals' empty p shells aren't projected on, so their neighbours' counts and shares take in part of that weight.", "The empty d shell of Ba is projected on for the shares, and not for the counts.", "The d shells of Ba and Y are wide enough to take in part of the neighbours' states, so their weight in the filled states can be too high.", "These states are calculated without spin–orbit coupling, which would split Ba 5p.", "The remaining notes are on the crystal's structure and ground state.", "The gap in r²SCAN is typically 20 to 30% too narrow, by our tests."], "values": {"filled_shells": {"Ba 5p": {"electrons_per_atom": 5.9, "centre_eV": -12.12, "lower_mark_eV": -13.6, "upper_mark_eV": -11.1}, "Y 4d": {"electrons_per_atom": 1.5, "centre_eV": -1.77, "lower_mark_eV": -4.5, "upper_mark_eV": -0.7}, "Ti 3d": {"electrons_per_atom": 2.4, "centre_eV": -2.38, "lower_mark_eV": -3.3, "upper_mark_eV": -1.3}, "N 2p": {"electrons_per_atom": 4.3, "centre_eV": -1.7, "lower_mark_eV": -3.0, "upper_mark_eV": -0.6}}, "shares_within_0.3_eV_of_the_valence_band_top_percent": {"N 2p": 87, "Y 4d": 5, "Ba 5d": 3, "Ti 3d": 2, "the rest": 4}, "shares_within_0.3_eV_of_the_conduction_band_bottom_percent": {"Y 4d": 49, "Ba 5d": 22, "Ti 3d": 19, "N 2p": 6, "the rest": 3}, "shares_of_the_highest_filled_state_percent": {"N 2p": 93, "Ba 5d": 2, "Y 4d": 1, "the rest": 4}, "shares_of_the_lowest_empty_state_percent": {"Y 4d": 53, "Ti 3d": 23, "Ba 5d": 19, "N 2p": 3, "the rest": 3}}, "structure": {"cell": {"a": 3.503, "b": 12.25, "c": 11.894}, "sites": [["Ba", "4c", 0, 0.0981, 0.25], ["Y", "8f", 0, 0.3701, 0.0388], ["Ti", "4c", 0, 0.8291, 0.25], ["N", "4a", 0, 0, 0], ["N", "4c", 0, 0.4063, 0.25], ["N", "8f", 0, 0.2551, 0.6187]], "relaxed_in": "r²SCAN", "starting_structure": "a calculated one from the Alexandria database"}, "ground_state": {"method": "r²SCAN", "program": "our DFT code", "energy_above_hull_meV_per_atom": 58, "magnetic_order": "none"}, "notes_on_the_results": {"notes": ["The highest energy at which Ba 5p holds most of the states is −11.51 eV, with no empty range between that and the next filled states."]}, "run_times": {"this_property": ["Our DFT code, r²SCAN single point with density of states, 2 runs (16 atoms, 192 k-points, 1,445-point k-mesh for the density of states): 31 to 43 s each on 16 vCPUs (AMD EPYC).", "Of these, the runs added for the analysis of the shells (methods run: r²SCAN) used 11 vCPU-minutes.", "Of these, the runs added for the analysis of the band edges (methods run: r²SCAN) used 8.3 vCPU-minutes.", "A calculation may also rest on runs that weren't added for it."]}}